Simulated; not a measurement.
{"formula": "KPt2Te3", "space_group": "R-3m", "property": "relaxed structure and formation energy", "method": {"name": "r²SCAN+rVV10", "program": "our DFT code", "known_error": "On compounds with a large volume per atom in our tests, it missed measured formation enthalpies by 0.06 eV per atom and volumes by 1.7% on average. Its competing phases and elements may have used any of our builds. Put on one zero, their energies agreed within 0.13 meV per atom in nine of ten, but about one magnetic run in fifty ended in another state."}, "notes": ["A learned potential took the relaxation's first steps, and DFT finished it. No distortion of lower symmetry was looked for, except any that an order of spins or orbitals brings, so the crystal may be unstable against one.", "The values with spin–orbit coupling rest on a further run, with no atom moved. All the others leave it out. In our tests on six compounds, our DFT code and VASP differed by 0.01 eV per atom on average in the coupling's effect on the formation energy.", "The hull is built from a list of measured and predicted phases of these elements, in the same method. Most of those were relaxed by a learned potential and then loosely by DFT, which in a few left the potential's cell as it was.", "In our tests the cohesive energies of 22 transition metals missed by 0.4 eV per atom on average, and a compound carries its elements' errors in proportion.", "A label such as Pt1 counts that element's sites, in the structure's order.", "The formation energy is relative to bcc K, fcc Pt and trigonal Te.", "Our list of phases has no other structure of this formula, so none was compared.", "Without spin–orbit coupling, a narrow gap in r²SCAN+rVV10 of a compound of Sb, Te, Hg or Tl can be too wide as well as too narrow.", "With spin–orbit coupling a gap in r²SCAN+rVV10 is usually too narrow, so it needn't be nearer the real one than the gap without."], "caution": "Some of these results are doubtful; see the notes after them.", "structure": {"cell": {"a": 7.935, "c": 19.353}, "sites": [["K", "6c", 0, 0, 0.2104], ["Pt", "3a", 0, 0, 0], ["Pt", "9e", 0.5, 0, 0], ["Te", "18h", 0.1624, 0.8376, 0.5984]], "relaxed_in": "r²SCAN+rVV10", "before_relaxation": {"source": "a calculated one, made by putting other elements into a structure from the Materials Project or the Crystallography Open Database and relaxing it with the learned potential PET-OMat", "space_group": "R-3m", "cell": {"a": 8.123, "c": 20.012}, "sites": [["K", "6c", 0, 0, 0.2114], ["Pt", "3a", 0, 0, 0], ["Pt", "9e", 0.5, 0, 0], ["Te", "18h", 0.1619, 0.8381, 0.6031]]}}, "values": {"formation_energy_eV_per_atom": -0.64, "energy_above_hull_meV_per_atom": 0, "cohesive_energy_eV_per_atom": 4.09, "band_gap_eV": 0.54, "gap_is_direct": true, "least_direct_gap_eV": 0.54, "density_g_per_cm3": 7.67, "volume_Å3_per_atom": 29.32, "magnetic_order": "none", "formation_energy_with_spin_orbit_eV_per_atom": -0.604, "band_gap_with_spin_orbit_eV": 0.38, "least_direct_gap_with_spin_orbit_eV": 0.38, "dimensions_of_bonding": 3, "is_polar": false, "nearest_neighbours_Å": {"Pt–Te": 2.62, "K–Pt": 3.3}, "neighbours": {"K": "3 Pt at 3.30 Å and 9 Te (3 at 3.62 and 6 at 4.11 Å) [3 more Te at 4.32 Å]", "Pt1": "6 Te at 2.70 Å [PtTe₆ octahedron, angles 82 to 98°]", "Pt2": "4 Te at 2.62 Å and 2 K at 3.30 Å [PtTe₄ square, angles 85 to 95°]", "Te": "3 Pt (2 at 2.62 and 1 at 2.70 Å) and 3 K (1 at 3.62 and 2 at 4.11 Å)"}, "shortest_distances_of_other_pairs_Å": {"Pt–Pt": 3.97}, "lowest_mixture_of_other_formulas": [{"formula": "Pt3Te4", "space_group": "R-3m", "share_of_atoms": 0.583, "formation_energy_eV_per_atom": -0.408, "structure_is_from": "the Materials Project"}, {"formula": "K2PtTe2", "space_group": "Immm", "share_of_atoms": 0.417, "formation_energy_eV_per_atom": -0.933, "structure_is_from": "the Materials Project"}], "energy_above_that_mixture_meV_per_atom": -13}, "notes_on_the_results": {"notes": ["With a gap as narrow as this crystal's, r²SCAN+rVV10 can put the wrong valley lowest, as it does in Ge.", "Through its 6 Te, Pt1 shares edges with 6 Pt. Through its 4 Te, Pt2 shares edges with 2 Pt, and corners with 4 Pt (Pt–Te–Pt 98°). That count leaves out K.", "The relaxed crystal is itself among the listed phases, one built by analogy with a form of KPt₂Se₃.", "No moments survive from a start with parallel spins.", "The band gap is direct, at the zone-boundary point k = (0, 0.5, 1). Here k is in the reciprocal axes of the conventional cell.", "Spin–orbit coupling changes the gap by at most a third, and on average narrows the direct gaps by under a third of the least one, so the bands are taken not to be inverted by it."]}, "run_times": {"relaxation_and_ground_state": ["The learned potential PET-MAD, first guess at the structure, which DFT may not use (12 atoms): 13 s on 4 vCPUs (AMD EPYC).", "Our DFT code, r²SCAN+rVV10 single point, 3 runs (12 atoms): from 7 s (50 k-points) to 24 s (5×5×5 k-mesh) on 4 vCPUs (Intel Xeon), summing to 42 s.", "Our DFT code, r²SCAN+rVV10 relaxation (12 atoms, 3×3×3 k-mesh, 5 steps): 20 s on 4 vCPUs (Intel Xeon Platinum 8488C).", "Our DFT code, r²SCAN+rVV10 single point with band energies, 2 runs (12 atoms, 4×4×4 k-mesh): 11 s (bands at 26 k-points) and 20 s (bands at 61 k-points) on 4 vCPUs.", "Our DFT code, r²SCAN+rVV10+SOC single point with band energies (12 atoms, 50 k-points, bands at 9 k-points): 28 s on 4 vCPUs (Intel Xeon 6975P-C).", "Our DFT code, r²SCAN+rVV10+SOC single point with band energies (12 atoms, 50 k-points, with a search for the band edges over many further k-points): 28 s on 16 vCPUs (AMD EPYC).", "Together these used 16 vCPU-minutes."]}}